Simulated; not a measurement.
{"formula": "PbS", "space_group": "Fm-3m", "property": "the elastic constants, and the bulk, shear and Young's moduli", "method": {"name": "small strains, starting from the crystal as relaxed in vdW-DF2", "program": "VASP 6.6.1", "run_in": "vdW-DF2", "as_run": ["VASP strained the relaxed crystal, in vdW-DF2."], "in_general": "The cell is strained slightly along each independent direction, its atoms are relaxed, and the elastic constants are read from the stresses, in the ground state's own method and magnetic order. The moduli are Hill's means for a dense polycrystal at 0 K. They say how a perfect crystal gives at first, and nothing of when it yields or breaks. Our DFT code, VASP or ABINIT gives the forces and stresses, and our own scripts fit the constants to them. Outside our DFT code they also relax the atoms, and they correct VASP's stress for its cutoff."}, "notes": ["VASP strained the relaxed crystal, in vdW-DF2."], "values": {"bulk_modulus_in_GPa": 47, "shear_modulus_in_GPa": 27, "Young's_modulus_in_GPa": 68}, "structure": {"cell": {"a": 6.178}, "sites": [["Pb", "4a", 0, 0, 0], ["S", "4b", 0.5, 0.5, 0.5]], "relaxed_in": "vdW-DF2", "starting_structure": "a measured one from the Crystallography Open Database"}, "notes_on_the_results": {"notes": ["Elastic constants in GPa (atoms relaxed under strains of about 1%): C₁₁ = 107, C₁₂ = 16.8, C₄₄ = 19.1.", "A polycrystal, by Hill's mean: bulk modulus 46.8 GPa, shear modulus 27.1 GPa, Young's modulus 68.2 GPa, Poisson's ratio 0.26."]}, "run_times": {"this_calculation": ["The learned potential PET-OMat, finite-difference Hessian to precondition DFT's relaxation, 2 runs (2 atoms): 1 s each on 4 vCPUs (AMD EPYC).", "VASP, vdW-DF2 relaxation in a fixed cell for the elastic constants, 2 runs (2 atoms, 7×7×7 k-mesh, 1 step): 17 to 25 s each on 16 vCPUs (AMD EPYC).", "Together these used 11 vCPU-minutes."]}}